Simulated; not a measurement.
{"formula": "Li2SiF6", "space_group": "P321", "property": "large polarons", "method": {"name": "r²SCAN, by Fröhlich's model and Feynman's solution of it, from the band masses, the Born charges and the vibrations at Γ", "program": "dft", "known_error": "In our tests on six simple semiconductors and halides, the electrons' coupling lay within 20% of the value that follows from measurements in five (listed by Devreese, arXiv:cond-mat/0004497) and was half of it in CuCl (whose measured phonon we took from memory), and holes, edges of d or f bands and compounds of Pb, Bi or Po weren't tested."}, "notes": ["Masses are in electron masses, at the polar phonons' energy from each band edge, and α is the Fröhlich coupling. The model leaves out short-range forces, which can trap a carrier whatever its α.", "The remaining notes are on the crystal's structure and ground state.", "The gap of a halide in r²SCAN is typically 25 to 35% too narrow, by our tests."], "caution": "Some of these results are doubtful; see the notes after them.", "structure": {"cell": {"a": 8.164, "c": 4.505}, "sites": [["Li", "3e", 0.3681, 0, 0], ["Li", "3f", 0.7028, 0, 0.5], ["Si", "1a", 0, 0, 0], ["Si", "2d", "1/3", "2/3", 0.5114], ["F", "6g", 0.0943, 0.197, 0.7869], ["F", "6g", 0.1372, 0.5823, 0.7261], ["F", "6g", 0.2261, 0.4697, 0.2972]], "relaxed_in": "r²SCAN", "starting_structure": "a calculated one from the Materials Project"}, "values": {"electron_frohlich_coupling": 3.94, "electron_polaron_binding_meV": 312, "electron_polaron_mass_m_e": 1.7, "hole_frohlich_coupling": 17.8, "hole_polaron_binding_meV": null, "hole_polaron_mass_m_e": null, "mean_longitudinal_polar_phonon_meV": 75}, "ground_state": {"method": "r²SCAN", "program": "dft", "energy_above_hull_meV_per_atom": 0, "magnetic_order": "none"}, "notes_on_the_results": {"notes": ["ε∞ is 1.93 and ε₀ is 6.05, and 1/ε∞ − 1/ε₀, as a mean over directions, is 0.353. The longitudinal polar modes that screen most lie between 49 and 105 meV.", "Electrons, at Γ: the conductivity mass is 0.66, and α uses ⟨√m⟩² = 0.66. Summed over the polar modes, α is 3.94, and with a mean phonon of 75 meV the length √(ħ/2mω) is 8.8 Å. The polaron is bound by 312 meV, and its mass is 1.7.", "Holes, at Γ: the conductivity mass is 12, and α uses ⟨√m⟩² = 14, over 3 bands. Summed over the polar modes, α is 17.85, and with a mean phonon of 75 meV the length √(ħ/2mω) is 1.9 Å. The polaron is bound by 2740 meV, and its mass is 28000. The bands' mixing, which is left out, would make the polaron heavier. By direction and band, the masses run from about 5.3 to 26 or more, so one mass stands for them only roughly. The polaron's binding and mass count as no value, since so strongly coupled a carrier may well trap itself and hop, which a large polaron's model doesn't describe."]}, "run_times": {"this_property": ["r²SCAN DFPT Γ-point phonons, permittivity and Born charges with their ground state (27 atoms, 36 k-points, further k-points of its own for the field's response): 52 s on 16 vCPUs (AMD EPYC).", "r²SCAN single point with band energies (27 atoms, 36 k-points, bands at 56 k-points): 13 s on 16 vCPUs (AMD EPYC).", "Together these used 17 vCPU-minutes."]}}